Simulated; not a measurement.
{"formula": "ZnS", "space_group": "P3m1", "property": "piezoelectric response", "method": {"name": "r²SCAN, from the Berry phases and stresses of strained cells, the Born charges and the vibrations at Γ, at 0 K", "program": "dft", "known_error": "In our tests of r²SCAN on three crystals like wurtzite, d₃₃ was 2 to 20% from the measured one, and a soft crystal's coefficients, or those whose electrons' and atoms' parts largely cancel, can be much further off."}, "notes": ["The coefficients are the independent ones of one domain, in Voigt's notation, with x along a and y in the plane of a and b. e is for a held strain, and d for a free crystal.", "The remaining notes are on the crystal's structure and ground state.", "The gap in r²SCAN is typically 20 to 30% too narrow, by our tests."], "caution": "Some of these results are doubtful; see the notes after them.", "structure": {"cell": {"a": 3.81, "c": 31.133}, "sites": [["Zn", "1a", 0, 0, 0], ["Zn", "1a", 0, 0, 0.2002], ["Zn", "1a", 0, 0, 0.4004], ["Zn", "1a", 0, 0, 0.7002], ["Zn", "1b", "1/3", "2/3", 0.1001], ["Zn", "1b", "1/3", "2/3", 0.5003], ["Zn", "1b", "1/3", "2/3", 0.8001], ["Zn", "1c", "2/3", "1/3", 0.3003], ["Zn", "1c", "2/3", "1/3", 0.6002], ["Zn", "1c", "2/3", "1/3", 0.9001], ["S", "1a", 0, 0, 0.0749], ["S", "1a", 0, 0, 0.2751], ["S", "1a", 0, 0, 0.4753], ["S", "1a", 0, 0, 0.7751], ["S", "1b", "1/3", "2/3", 0.1752], ["S", "1b", "1/3", "2/3", 0.5752], ["S", "1b", "1/3", "2/3", 0.8751], ["S", "1c", "2/3", "1/3", 0.3753], ["S", "1c", "2/3", "1/3", 0.6752], ["S", "1c", "2/3", "1/3", 0.975]], "relaxed_in": "r²SCAN", "starting_structure": "a calculated one from the Materials Project"}, "values": {"largest_longitudinal_e_C_per_m2": 0.16, "largest_longitudinal_d_pC_per_N": 1.6, "largest_shear_d_pC_per_N": 2.7, "size_of_hydrostatic_d_pC_per_N": 0.1, "largest_longitudinal_g_mV_m_per_N": 20.9, "largest_thickness_coupling_k2_percent": 0.2, "largest_shear_thickness_coupling_k2_percent": 0.5, "largest_clamped_film_e31f_C_per_m2": 0.14, "largest_harvesting_figure_GPa": 0.3, "e_C_per_m2": {"e15": -0.08, "e22": -0.07, "e31": -0.09, "e33": 0.16}, "d_pC_per_N": {"d15": -2.3, "d22": -0.6, "d31": -0.8, "d33": 1.6}, "elastic_constants_GPa": {"C11": 132, "C12": 58.2, "C13": 45.4, "C33": 147, "C44": 30.7, "C14": -8.0}}, "ground_state": {"method": "r²SCAN", "program": "dft", "energy_above_hull_meV_per_atom": 0, "magnetic_order": "none"}, "notes_on_the_results": {"notes": ["The longitudinal e is largest in size along c, at +0.16 C/m². Of that, −0.76 comes from the electrons with the atoms held, and +0.92 from the atoms' shifts, which follow the vibration at 273 cm⁻¹ (67% S and 33% Zn, by kinetic energy).", "A plate's most nearly longitudinal thickness vibration has a coupling k² of up to 0.2%, with the plate's normal along c. Along it, the static permittivity with the cell held is 8.6, and the stiffness against stretching is 147 GPa. A shear thickness vibration's k² is up to 0.5%, with the normal along (x, y, z) = (0.00, 0.56, 0.83). Its motion is along (x, y, z) = (0.00, 0.86, −0.51), with an e of 0.13 C/m² in size and a stiffness at zero field of 47.2 GPa. The static permittivity along that normal is 8.5.", "In a film that its substrate holds in the plane, the transverse coefficient e₃₁,f, which is the charge on its faces for a stretch in the plane, is up to 0.14 C/m² in size, with the film's normal along (x, y, z) = (0.00, −0.86, 0.52). With that normal, e₃₁,f is +0.14 C/m² for a stretch along (x, y, z) = (0.00, 0.52, 0.86), against −0.08 for one across that. Of the +0.14, −0.66 comes from the electrons with the atoms held, and +0.80 from the atoms' shifts, to which the vibration at 273 cm⁻¹ (67% S and 33% Zn, by kinetic energy) gives +0.53. The harvesting figure e₃₁,f²/ε is up to 0.3 GPa, with the normal along (x, y, z) = (0.00, −0.86, 0.51), where the film's relative permittivity is 8.5.", "In size, the largest longitudinal d is 1.6 pC/N, along c. The largest voltage coefficient g of a plate with electrodes on its faces, which is d over the free crystal's permittivity, both along its normal, is 20.9 mV m/N, along c. The largest shear coefficient of any cut is 2.7 pC/N in size, with the field along (x, y, z) = (0.00, 0.53, 0.85), and the shear in a plane that contains the field. The hydrostatic coefficient, which is the polarisation that an equal pressure on all sides gives, is 0.1 pC/N in size. For a field along the polar axis, in whichever sense gives the larger result, the least of the three principal strain coefficients is −0.8 pC/N. That is no further from zero than its error of 0.8 pC/N, so its sign isn't settled.", "The electrons' and the atoms' parts largely cancel, so e and the figures that follow from it are rough."]}, "run_times": {"this_property": ["r²SCAN DFPT Γ-point phonons, permittivity and Born charges with their ground state (20 atoms, 49 k-points, further k-points of its own for the field's response): 2.0 min on 16 vCPUs (AMD EPYC).", "r²SCAN single point with Berry-phase polarisation, 5 runs (20 atoms, 49 k-points): 53 to 79 s each on 4 vCPUs (AMD EPYC), summing to 5.8 min.", "Together these used 55 vCPU-minutes."]}}